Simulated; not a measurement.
{"formula": "CoRh2", "space_group": "P4/nmm", "property": "Bader charges", "method": {"name": "r²SCAN, with Bader's analysis of the density", "program": "our DFT code", "known_error": "In our tests on over 100 crystals, our DFT code's and VASP's mean charges of an element differed by 0.01 e in the median, and by about 0.3 e at most, in perchlorates, where our DFT code's match a calculation with all the electrons."}, "notes": ["Sites are numbered by element in the order of the structure's list, and are given only where an element's atoms differ by 0.05 e or more.", "A Bader charge is not an oxidation state: in a salt it's usually smaller, and in an alloy it also counts how the atoms share the space.", "Our own script averages the atoms' charges, and gives any maximum of the density on a bond between two like atoms of a non-metal or metalloid to those atoms.", "Electrons between the atoms, as in an electride, count as an atom's unless the density has a maximum there.", "The remaining notes are on the crystal's structure and ground state.", "r²SCAN puts the magnetic metals Cr, Fe and Co too low in energy beside many of their compounds, so one that has been made can seem unstable, most of all where that element is among its competing phases.", "r²SCAN can give a metal moments that are too large, or that the real one lacks, and can choose the wrong order."], "caution": "The crystal's structure or ground state is in some doubt; see the notes after the results.", "values": {"mean_charges_e": {"Co": 0.19, "Rh": -0.09}, "charges_of_unlike_sites_e": {"Rh1": 0.0, "Rh2": -0.18}, "mean_basin_volumes_Å3": {"Co": 10.6, "Rh": 14.1}}, "structure": {"origin_choice": 2, "cell": {"a": 2.692, "c": 10.671}, "sites": [["Co", "2c", 0.25, 0.25, 0.0686], ["Rh", "2c", 0.25, 0.25, 0.4123], ["Rh", "2c", 0.25, 0.25, 0.7678]], "relaxed_in": "r²SCAN", "starting_structure": "a calculated one from the Alexandria database"}, "ground_state": {"method": "r²SCAN", "program": "our DFT code", "energy_above_hull_meV_per_atom": 43, "magnetic_order": "ferromagnetic", "kind_of_order_is_decided_in_this_method": false}, "notes_on_the_results": {"notes": ["The remaining notes are on the crystal's structure and ground state.", "The magnetic order is undecided, since the lowest states are too close to rank with confidence."]}, "run_times": {"this_property": ["Our DFT code, r²SCAN single point with Bader charges (6 atoms, 1,296 k-points, spin-polarised): 85 s on 4 vCPUs (Intel Xeon)."]}}